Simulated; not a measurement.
{"material": "LaRh₃ on SiGe(110)", "family": "metallic compounds on silicon and germanium", "design": {"semiconductor": "SiGe", "face": "(110)", "contact": "LaRh3"}, "name": "LaRh₃ on SiGe(110)", "semiconductor": "SiGe", "semiconductor_face": "(110)", "contact": "LaRh3", "contact_structure": "relaxed from COD 1539391", "contact_space_group": "R-3m", "spin": "none, so any magnetic order is left out", "terminating_element": null, "segregated_element": null, "method": "Periodic cells of alternating semiconductor and contact, each with two interfaces and its own orientation of the contact, which takes the strain. The learned potential PET-MAD chose each cell's endings and arrangement. Our DFT code then relaxed all but the semiconductor's middle in r²SCAN (PAW, 480 eV). A barrier joins r²SCAN's Fermi level to the bulk's HSE06 band edges through the electrostatic potential in that middle, with spin–orbit coupling in the valence edge. It and the interface energy are means of the cell's two interfaces. The interface energy is against the bulk semiconductor and the strained contact, whose strain energy is the learned potential's, at the chemical potentials given, which are in the middle of any range that is left free, and against the pure element for any added atoms. That with no reservoir has each cell at the potentials that favour it least, of those that the two crystals allow. A relaxation has settled once its forces are under 0.12 eV/Å and the next step promises under 0.03 eV, or once they are under 0.35 eV/Å and two steps have gained under 0.03 eV.", "check_against_measurements": {"summary": "This method failed its comparison with measurements on such contacts. Against published barriers of 12 compound contacts on Si and Ge, half of them sputtered nitrides and most with one reading, it was 0.30 eV off (root mean square). The difference between two contacts was 0.36 eV off, which is worse than the 0.26 eV of predicting none, and had the right sign in only 7 of 18 pairs that differ by 0.2 eV or more. Three of the nitrides, including the worst miss, had an amorphous layer at the interface, which the calculation lacks, but it fails without them too. SiGe and interface energies are unchecked. So these values are this method's, and aren't known to be a real contact's.", "properties": {}}, "notes": ["every interface is clean and at 0 K; the search lets the outer 3 to 4 Å of each crystal mix, which for a reactive metal can take up most or all of the contact, as that may be only 11 Å thick", "the search is short and can miss the lowest arrangement, and the barriers have no image lowering or band bending", "the k-mesh is shifted to leave out the zone's centre, so states at a band's very edge aren't sampled; a negative barrier means that the Fermi level lies in the band, and its size is rough", "VASP supplied the band edges' small steps from the k-mesh to the true extrema, and the spin–orbit shift", "SiGe is an ordered crystal, which stands for the alloy with equal parts"], "caution": "Some of these results are doubtful; see the notes after them.", "electron_barrier_eV": 0.71, "hole_barrier_eV": 0.32, "hse06_band_gap_eV": 1.03, "interface_energy_J_per_m2": -1.13, "interface_energy_with_no_reservoir_J_per_m2": -0.95, "values_are": "means over the cells", "cells_without_a_result": 0, "barrier_standard_error_eV": 0.14, "barrier_standard_error_is": "from these cells' scatter", "chemical_potentials_against_the_elements_eV": {"Si": 0.01, "Ge": 0.01, "La": -1.12, "Rh": -0.36}, "cells": [{"contact_face": "(0001)", "contact_strains_percent": [6.4, 4.3], "area_angstrom2": 108.7, "formula": "Ge65La21Rh64Si65", "electron_barrier_eV": 0.85, "hole_barrier_eV": 0.19, "interface_energy_J_per_m2": -1.43, "rough_electron_barriers_at_the_semiconductors_upper_and_lower_faces_from_the_field_in_its_middle_eV": [0.93, 0.77], "depth_of_the_deepest_atom_whose_bonding_differs_from_the_bulks_angstrom": 4.0, "k_mesh": [6, 2, 1], "largest_force_eV_per_angstrom": 0.108, "relaxation_settled": true, "thickest_mixed_layer_angstrom": 7.3, "contact_atoms": 85, "contact_atoms_over_3.6_angstrom_from_the_semiconductors": 21, "structure_from_the_learned_potential": {"lattice_angstrom": [[0.0, 5.545, 0.0], [-19.603, 0.0, 0.0], [2.707, -1.872, 38.05]], "species": ["La", "La", "La", "La", "Ge", "Si", "Rh", "Rh", "Rh", "Rh", "La", "Rh", "La", "La", "La", "Si", "Si", "Si", "Ge", "Si", "Rh", "Rh", "Ge", "Rh", "Ge", "Si", "Rh", "Rh", "Si", "Rh", "Si", "Rh", "Ge", "La", "Ge", "Rh", "Ge", "Ge", "Rh", "Ge", "Si", "Rh", "Rh", "Si", "Si", "Si", "Si", "Si", "Ge", "Ge", "Ge", "Ge", "Ge", "Si", "Si", "Si", "Si", "Si", "Ge", "Ge", "Ge", "Ge", "Ge", "Si", "Si", "Si", "Si", "Si", "Ge", "Ge", "Ge", "Ge", "Ge", "Si", "Si", "Si", "Si", "Si", "Ge", "Ge", "Ge", "Ge", "Ge", "Si", "Si", "Si", "Si", "Si", "Ge", "Ge", "Ge", "Ge", "Ge", "Si", "Si", "Si", "Si", "Si", "Ge", "Ge", "Ge", "Ge", "Ge", "Si", "Si", "Si", "Si", "Si", "Ge", "Ge", "Ge", "Ge", "Ge", "Si", "Si", "Si", "Si", "Si", "Ge", "Ge", "Ge", "Ge", "Ge", "Ge", "Ge", "Ge", "Ge", "Si", "Si", "Ge", "Si", "Si", "Rh", "Ge", "Si", "Ge", "Ge", "Ge", "Si", "Rh", "Rh", "Ge", "Rh", "Rh", "Rh", "Rh", "Si", "Rh", "Rh", "Ge", "Si", "Si", "Si", "Rh", "Rh", "Si", "Ge", "Si", "Rh", "Si", "Si", "Si", "Rh", "Ge", "Ge", "Si", "La", "La", "La", "La", "Rh", "Rh", "Rh", "Ge", "Ge", "La", "Rh", "Rh", "Rh", "Rh", "Rh", "Rh", "Rh", "Rh", "Rh", "Rh", "Rh", "Rh", "La", "La", "La", "Rh", "Rh", "Rh", "Rh", "Rh", "Rh", "Rh", "Rh", "La", "La", "La", "La", "Rh", "Rh", "Rh", "Rh", "Rh", "Rh", "Rh", "Rh", "Rh", "Rh", "Rh", "Rh"], "cartesian_positions_angstrom": [[-16.739, 2.662, -17.758], [-4.33, 1.985, -16.341], [-8.1, 3.562, -16.03], [-13.14, 0.862, -14.975], [0.645, 3.496, -15.057], [-4.7, 4.759, -15.258], [-10.018, 0.799, -14.532], [0.289, 0.997, -14.236], [-14.144, 3.733, -13.904], [-2.825, 4.276, -13.624], [-7.118, 6.418, -14.019], [-5.713, 3.476, -13.617], [-11.071, 3.692, -14.028], [-16.718, 5.018, -13.261], [-2.407, 1.573, -12.934], [-0.514, 4.705, -13.055], [-14.955, 1.866, -12.667], [-18.347, 2.437, -12.864], [-7.936, 3.755, -12.634], [-11.212, 0.954, -12.476], [-13.432, 5.459, -11.919], [-16.838, 2.484, -11.051], [-5.371, 2.128, -11.63], [-12.798, 2.624, -11.722], [-2.804, 4.105, -11.139], [-14.879, 3.737, -11.074], [-19.061, 6.176, -11.353], [-9.265, 5.47, -11.518], [-7.727, 1.681, -10.971], [-1.149, 2.651, -9.905], [-18.952, 3.759, -10.988], [-9.813, 2.616, -11.476], [-11.364, 4.345, -10.772], [-5.847, 4.99, -10.31], [-0.708, -0.032, -9.415], [-4.118, 2.528, -9.514], [-17.033, 0.321, -9.935], [-13.032, 1.128, -9.71], [-13.387, 4.2, -9.32], [-10.504, 1.087, -9.441], [-6.147, 2.294, -8.235], [-8.116, 1.016, -8.852], [1.051, 1.452, -8.158], [-3.006, 0.537, -9.504], [-2.276, 2.718, -7.802], [-9.568, 2.785, -7.787], [-14.248, 2.371, -8.064], [-16.625, 2.616, -8.75], [-15.562, 4.721, -8.195], [0.015, 3.738, -7.715], [-7.675, 4.294, -7.863], [-3.856, 4.469, -7.859], [-11.465, 4.288, -7.847], [-11.696, 0.077, -5.866], [-7.777, 0.035, -5.841], [-4.029, 0.043, -5.804], [-0.024, -0.051, -6.013], [-15.649, -0.002, -5.907], [-13.717, 1.434, -5.896], [-9.737, 1.415, -5.829], [-5.889, 1.506, -5.912], [-2.028, 1.324, -5.854], [-17.662, 1.289, -5.877], [-9.802, 2.772, -3.921], [-5.881, 2.772, -3.921], [-1.96, 2.772, -3.921], [-17.643, 2.772, -3.921], [-13.722, 2.772, -3.921], [-11.762, 4.158, -3.921], [-7.841, 4.158, -3.921], [-3.921, 4.158, -3.921], [0.0, 4.158, -3.921], [-15.682, 4.158, -3.921], [-7.841, 0.0, -1.96], [-3.921, 0.0, -1.96], [0.0, 0.0, -1.96], [-15.682, 0.0, -1.96], [-11.762, 0.0, -1.96], [-9.802, 1.386, -1.96], [-5.881, 1.386, -1.96], [-1.96, 1.386, -1.96], [-17.643, 1.386, -1.96], [-13.722, 1.386, -1.96], [-5.881, 2.772, 0.0], [-1.96, 2.772, 0.0], [-17.643, 2.772, 0.0], [-13.722, 2.772, 0.0], [-9.802, 2.772, 0.0], [-7.841, 4.158, 0.0], [-3.921, 4.158, 0.0], [0.0, 4.158, 0.0], [-15.682, 4.158, 0.0], [-11.762, 4.158, 0.0], [-3.921, 0.0, 1.96], [0.0, 0.0, 1.96], [-15.682, 0.0, 1.96], [-11.762, 0.0, 1.96], [-7.841, 0.0, 1.96], [-5.881, 1.386, 1.96], [-1.96, 1.386, 1.96], [-17.643, 1.386, 1.96], [-13.722, 1.386, 1.96], [-9.802, 1.386, 1.96], [-1.96, 2.772, 3.921], [-17.643, 2.772, 3.921], [-13.722, 2.772, 3.921], [-9.802, 2.772, 3.921], [-5.881, 2.772, 3.921], [-3.921, 4.158, 3.921], [0.0, 4.158, 3.921], [-15.682, 4.158, 3.921], [-11.762, 4.158, 3.921], [-7.841, 4.158, 3.921], [0.039, 0.08, 5.875], [-15.654, -0.003, 5.855], [-11.807, -0.051, 5.871], [-7.853, -0.043, 5.946], [-3.944, 0.023, 5.921], [-1.94, 1.445, 5.935], [-17.576, 1.429, 5.832], [-13.72, 1.365, 5.817], [-9.847, 1.336, 5.942], [-5.919, 1.432, 6.011], [-15.484, 4.266, 7.898], [-11.941, 3.986, 7.743], [-7.954, 3.923, 7.787], [-3.865, 4.156, 7.892], [-1.758, 2.988, 7.82], [-13.85, 2.415, 7.951], [0.168, 4.403, 7.953], [-9.998, 2.595, 8.059], [-17.53, 2.985, 7.657], [-14.926, 0.564, 9.622], [-12.418, 0.411, 9.217], [-5.792, 2.62, 8.285], [-17.266, 1.259, 9.277], [-3.772, 0.929, 9.09], [-8.485, 0.061, 9.56], [-15.4, 4.031, 10.654], [-10.312, 1.503, 10.128], [-19.128, -0.022, 10.089], [-1.418, 1.522, 9.695], [-9.608, 4.124, 11.27], [-13.963, 2.604, 11.738], [-6.827, 3.981, 10.269], [-16.812, 2.229, 11.53], [-4.587, 4.8, 10.573], [-5.982, 1.269, 10.378], [-12.886, 5.378, 11.539], [-11.812, 3.223, 10.852], [-18.815, 3.435, 11.14], [-8.208, 2.182, 11.137], [-15.043, 0.588, 12.079], [-17.148, 4.906, 12.07], [-8.839, 0.798, 12.923], [-5.528, 3.016, 12.008], [-1.218, -0.357, 11.808], [-10.974, 5.251, 12.921], [-3.227, 3.888, 12.284], [-1.284, 2.504, 11.954], [-15.782, 2.619, 13.67], [-6.723, 5.489, 12.262], [-11.208, 2.135, 13.059], [-17.942, 1.049, 13.821], [-13.005, 3.824, 13.607], [-15.935, 5.177, 14.08], [-3.723, 1.015, 13.405], [-13.275, 1.035, 14.841], [-8.434, 3.704, 14.078], [-19.19, 3.754, 14.515], [-0.818, 1.025, 13.764], [-5.474, 4.066, 14.07], [-14.769, 3.766, 15.474], [-9.95, 1.161, 15.247], [-2.978, 3.804, 14.824], [-16.361, 1.134, 16.712], [-4.223, 5.539, 16.235], [-18.424, 3.46, 17.202], [-13.559, 5.214, 17.549], [-8.826, 2.703, 16.978], [-4.526, 2.678, 16.302], [-19.133, 6.515, 16.159], [-13.731, 2.381, 17.573], [-8.875, 5.456, 17.185], [-6.623, 4.151, 16.62], [-1.991, 1.87, 16.028], [-15.919, 4.038, 17.965], [-11.295, 1.157, 17.327], [-11.398, 3.825, 16.295], [-6.735, 1.163, 15.296], [0.775, 5.214, 19.069], [-5.017, 3.627, 18.718], [-0.684, 1.953, 18.385], [-14.062, 3.697, 19.779], [-9.332, 1.68, 19.303], [-3.272, 1.774, 18.347], [-16.568, 5.21, 20.555], [-11.873, 2.333, 19.568], [-7.635, 3.97, 19.029], [-2.229, 4.468, 17.865], [-17.109, 2.457, 20.114], [-10.577, 4.723, 19.607], [-6.435, 1.065, 18.77], [-0.599, 2.456, 20.913], [-15.117, 3.502, 22.08], [-10.472, 1.622, 21.675], [-5.894, 4.282, 21.126], [-3.317, 3.052, 20.718], [-18.403, 6.407, 22.262], [-12.615, 2.993, 21.999], [-8.138, 5.712, 21.19], [-3.854, 5.653, 20.172], [-18.359, 3.678, 22.196], [-13.09, 5.467, 23.14], [-8.203, 2.929, 21.337]]}, "structure_relaxed_in_r2scan": {"lattice_angstrom": [[0.0, 5.545, 0.0], [-19.603, 0.0, 0.0], [2.382, -2.029, 38.086]], "species": ["La", "La", "La", "La", "Ge", "Si", "Rh", "Rh", "Rh", "Rh", "La", "Rh", "La", "La", "La", "Si", "Si", "Si", "Ge", "Si", "Rh", "Rh", "Ge", "Rh", "Ge", "Si", "Rh", "Rh", "Si", "Rh", "Si", "Rh", "Ge", "La", "Ge", "Rh", "Ge", "Ge", "Rh", "Ge", "Si", "Rh", "Rh", "Si", "Si", "Si", "Si", "Si", "Ge", "Ge", "Ge", "Ge", "Ge", "Si", "Si", "Si", "Si", "Si", "Ge", "Ge", "Ge", "Ge", "Ge", "Si", "Si", "Si", "Si", "Si", "Ge", "Ge", "Ge", "Ge", "Ge", "Si", "Si", "Si", "Si", "Si", "Ge", "Ge", "Ge", "Ge", "Ge", "Si", "Si", "Si", "Si", "Si", "Ge", "Ge", "Ge", "Ge", "Ge", "Si", "Si", "Si", "Si", "Si", "Ge", "Ge", "Ge", "Ge", "Ge", "Si", "Si", "Si", "Si", "Si", "Ge", "Ge", "Ge", "Ge", "Ge", "Si", "Si", "Si", "Si", "Si", "Ge", "Ge", "Ge", "Ge", "Ge", "Ge", "Ge", "Ge", "Ge", "Si", "Si", "Ge", "Si", "Si", "Rh", "Ge", "Si", "Ge", "Ge", "Ge", "Si", "Rh", "Rh", "Ge", "Rh", "Rh", "Rh", "Rh", "Si", "Rh", "Rh", "Ge", "Si", "Si", "Si", "Rh", "Rh", "Si", "Ge", "Si", "Rh", "Si", "Si", "Si", "Rh", "Ge", "Ge", "Si", "La", "La", "La", "La", "Rh", "Rh", "Rh", "Ge", "Ge", "La", "Rh", "Rh", "Rh", "Rh", "Rh", "Rh", "Rh", "Rh", "Rh", "Rh", "Rh", "Rh", "La", "La", "La", "Rh", "Rh", "Rh", "Rh", "Rh", "Rh", "Rh", "Rh", "La", "La", "La", "La", "Rh", "Rh", "Rh", "Rh", "Rh", "Rh", "Rh", "Rh", "Rh", "Rh", "Rh", "Rh"], "cartesian_positions_angstrom": [[-16.136, 2.664, -17.606], [-4.222, 2.414, -16.288], [-8.049, 3.754, -16.15], [-13.108, 1.043, -15.089], [1.28, 3.013, -15.494], [-4.282, 5.128, -15.228], [-9.881, 0.996, -14.622], [0.217, 0.692, -14.508], [-14.095, 3.678, -13.973], [-2.853, 4.106, -13.47], [-6.961, 6.543, -14.052], [-5.556, 3.806, -13.659], [-11.033, 3.815, -14.14], [-16.644, 4.858, -13.268], [-2.4, 1.342, -12.794], [-0.5, 4.311, -13.435], [-14.728, 1.757, -12.605], [-18.425, 2.125, -13.005], [-7.791, 3.862, -12.744], [-11.102, 1.003, -12.601], [-13.286, 5.467, -12.004], [-16.685, 2.338, -11.287], [-5.294, 2.325, -11.701], [-12.634, 2.633, -11.763], [-2.65, 3.978, -11.033], [-14.743, 3.734, -11.174], [-18.923, 5.784, -11.591], [-9.164, 5.527, -11.633], [-7.665, 1.727, -10.977], [-1.178, 2.204, -9.983], [-19.123, 3.46, -11.176], [-9.678, 2.698, -11.657], [-11.198, 4.386, -10.772], [-5.716, 5.1, -10.296], [-0.093, 0.103, -9.324], [-4.019, 2.477, -9.479], [-17.115, 0.426, -9.793], [-12.857, 1.132, -9.761], [-13.298, 4.222, -9.383], [-10.358, 1.315, -9.678], [-6.051, 2.325, -8.24], [-8.019, 1.048, -8.834], [1.106, 2.021, -8.213], [-2.76, 0.456, -9.522], [-2.113, 2.537, -7.845], [-9.5, 2.785, -7.781], [-14.19, 2.39, -8.121], [-16.448, 2.698, -8.854], [-15.45, 4.84, -8.284], [-0.051, 3.985, -7.608], [-7.616, 4.306, -7.883], [-3.52, 4.438, -7.878], [-11.519, 4.094, -7.796], [-11.724, 0.021, -5.901], [-7.752, 0.012, -5.842], [-3.999, 0.002, -5.832], [-0.024, 0.011, -5.809], [-15.694, 0.028, -5.941], [-13.729, 1.418, -5.919], [-9.731, 1.372, -5.849], [-5.883, 1.486, -5.931], [-2.024, 1.316, -5.815], [-17.677, 1.439, -5.999], [-9.802, 2.772, -3.921], [-5.881, 2.772, -3.921], [-1.96, 2.772, -3.921], [-17.643, 2.772, -3.921], [-13.722, 2.772, -3.921], [-11.762, 4.158, -3.921], [-7.841, 4.158, -3.921], [-3.921, 4.158, -3.921], [0.0, 4.158, -3.921], [-15.682, 4.158, -3.921], [-7.841, 0.0, -1.96], [-3.921, 0.0, -1.96], [0.0, 0.0, -1.96], [-15.682, 0.0, -1.96], [-11.762, 0.0, -1.96], [-9.802, 1.386, -1.96], [-5.881, 1.386, -1.96], [-1.96, 1.386, -1.96], [-17.643, 1.386, -1.96], [-13.722, 1.386, -1.96], [-5.881, 2.772, 0.0], [-1.96, 2.772, 0.0], [-17.643, 2.772, 0.0], [-13.722, 2.772, 0.0], [-9.802, 2.772, 0.0], [-7.841, 4.158, 0.0], [-3.921, 4.158, 0.0], [0.0, 4.158, 0.0], [-15.682, 4.158, 0.0], [-11.762, 4.158, 0.0], [-3.921, 0.0, 1.96], [0.0, 0.0, 1.96], [-15.682, 0.0, 1.96], [-11.762, 0.0, 1.96], [-7.841, 0.0, 1.96], [-5.881, 1.386, 1.96], [-1.96, 1.386, 1.96], [-17.643, 1.386, 1.96], [-13.722, 1.386, 1.96], [-9.802, 1.386, 1.96], [-1.96, 2.772, 3.921], [-17.643, 2.772, 3.921], [-13.722, 2.772, 3.921], [-9.802, 2.772, 3.921], [-5.881, 2.772, 3.921], [-3.921, 4.158, 3.921], [0.0, 4.158, 3.921], [-15.682, 4.158, 3.921], [-11.762, 4.158, 3.921], [-7.841, 4.158, 3.921], [0.074, 0.093, 5.831], [-15.633, -0.004, 5.846], [-11.812, -0.067, 5.864], [-7.853, -0.043, 5.923], [-3.917, 0.035, 5.897], [-1.924, 1.425, 5.885], [-17.55, 1.44, 5.855], [-13.723, 1.393, 5.852], [-9.855, 1.332, 5.948], [-5.904, 1.417, 6.002], [-15.509, 4.339, 7.92], [-11.96, 3.975, 7.763], [-7.999, 3.927, 7.776], [-3.802, 4.175, 7.87], [-1.709, 2.967, 7.736], [-13.898, 2.468, 7.999], [0.204, 4.356, 7.826], [-10.012, 2.556, 8.074], [-17.491, 2.951, 7.722], [-14.882, 0.692, 9.594], [-12.367, 0.452, 9.219], [-5.701, 2.631, 8.199], [-17.284, 1.228, 9.392], [-3.897, 1.024, 9.085], [-8.344, 0.097, 9.527], [-15.218, 4.186, 10.681], [-10.266, 1.468, 10.242], [-19.23, -0.035, 9.915], [-1.505, 1.488, 9.603], [-9.354, 4.184, 11.284], [-13.698, 2.628, 11.45], [-6.71, 3.86, 10.098], [-16.619, 2.498, 11.472], [-4.476, 4.695, 10.456], [-6.033, 1.107, 10.501], [-13.011, 5.4, 11.498], [-11.579, 3.458, 10.691], [-18.712, 3.518, 11.06], [-8.13, 2.192, 11.094], [-15.058, 0.808, 12.129], [-17.16, 5.191, 11.845], [-8.77, 0.852, 12.901], [-5.466, 2.935, 11.928], [-1.188, -0.461, 11.697], [-10.936, 5.514, 12.538], [-3.175, 3.766, 12.21], [-1.148, 2.435, 11.826], [-16.0, 2.514, 13.823], [-6.768, 5.169, 12.225], [-11.072, 2.307, 13.076], [-17.941, 0.959, 13.91], [-13.055, 3.822, 13.448], [-15.973, 5.123, 13.963], [-3.657, 0.898, 13.299], [-13.294, 1.035, 14.736], [-8.582, 3.773, 14.235], [-19.211, 3.662, 14.499], [-0.762, 0.956, 13.641], [-5.446, 3.94, 14.019], [-14.814, 3.762, 15.424], [-9.951, 1.165, 15.2], [-3.006, 3.67, 14.757], [-16.447, 1.076, 16.816], [-4.173, 5.549, 16.001], [-18.437, 3.831, 17.273], [-13.668, 5.258, 17.521], [-8.797, 2.662, 16.886], [-4.476, 2.626, 16.415], [-19.265, 6.055, 16.032], [-13.816, 2.407, 17.521], [-8.899, 5.376, 17.094], [-6.575, 4.159, 16.56], [-1.961, 1.788, 15.924], [-16.0, 3.977, 17.892], [-11.326, 1.122, 17.25], [-11.585, 3.813, 16.294], [-6.694, 1.201, 15.153], [0.486, 5.186, 19.475], [-5.013, 3.584, 18.792], [-0.284, 1.949, 18.081], [-14.255, 3.634, 19.749], [-9.385, 1.796, 19.28], [-2.891, 1.959, 18.561], [-16.611, 5.147, 20.654], [-11.966, 2.4, 19.436], [-7.628, 3.917, 18.959], [-2.366, 4.572, 17.745], [-17.346, 2.478, 20.25], [-10.48, 4.73, 19.518], [-6.449, 1.008, 18.565], [-1.033, 2.605, 20.448], [-15.204, 3.212, 22.092], [-10.621, 1.624, 21.579], [-6.035, 4.385, 21.148], [-3.498, 3.353, 20.993], [-18.338, 6.513, 22.702], [-12.667, 3.127, 21.912], [-8.267, 5.816, 21.169], [-4.036, 5.813, 20.12], [-19.322, 3.868, 22.467], [-14.088, 5.426, 23.791], [-8.361, 3.036, 21.357]]}}, {"contact_face": "(01-12)", "contact_strains_percent": [4.5, 4.3], "area_angstrom2": 108.7, "formula": "Ge65La24Rh60Si65", "electron_barrier_eV": 0.57, "hole_barrier_eV": 0.46, "interface_energy_J_per_m2": -0.83, "rough_electron_barriers_at_the_semiconductors_upper_and_lower_faces_from_the_field_in_its_middle_eV": [0.7, 0.44], "depth_of_the_deepest_atom_whose_bonding_differs_from_the_bulks_angstrom": 4.0, "k_mesh": [6, 2, 1], "largest_force_eV_per_angstrom": 0.117, "relaxation_settled": true, "thickest_mixed_layer_angstrom": 3.9, "contact_atoms": 84, "contact_atoms_over_3.6_angstrom_from_the_semiconductors": 40, "structure_from_the_learned_potential": {"lattice_angstrom": [[0.0, 5.545, 0.0], [-19.603, 0.0, 0.0], [-2.633, 2.017, 39.326]], "species": ["La", "Rh", "Rh", "La", "Rh", "La", "La", "Rh", "Rh", "Rh", "Rh", "Rh", "Rh", "Rh", "Si", "Ge", "Si", "Si", "La", "Rh", "La", "Si", "Si", "Ge", "Rh", "Ge", "Rh", "Ge", "Rh", "Rh", "Rh", "La", "Ge", "Ge", "Si", "Ge", "Si", "Ge", "Ge", "Si", "Si", "Ge", "La", "Si", "Ge", "Si", "Si", "Ge", "Si", "Si", "Ge", "Si", "Ge", "Ge", "Si", "Si", "Si", "Si", "Si", "Ge", "Ge", "Ge", "Ge", "Ge", "Si", "Si", "Si", "Si", "Si", "Ge", "Ge", "Ge", "Ge", "Ge", "Si", "Si", "Si", "Si", "Si", "Ge", "Ge", "Ge", "Ge", "Ge", "Si", "Si", "Si", "Si", "Si", "Ge", "Ge", "Ge", "Ge", "Ge", "Si", "Si", "Si", "Si", "Si", "Ge", "Ge", "Ge", "Ge", "Ge", "Si", "Si", "Si", "Si", "Si", "Ge", "Ge", "Ge", "Ge", "Ge", "Si", "Si", "Si", "Si", "Si", "Ge", "Ge", "Ge", "Ge", "Ge", "Si", "Si", "Ge", "Si", "Ge", "Si", "Ge", "Si", "Ge", "Ge", "Ge", "Ge", "Si", "Ge", "Rh", "Ge", "Si", "Si", "Ge", "Si", "La", "Si", "La", "Rh", "Rh", "Rh", "Si", "Ge", "Rh", "Ge", "Ge", "Rh", "La", "La", "Si", "Ge", "Si", "Si", "Ge", "Si", "Rh", "Rh", "Rh", "Rh", "La", "La", "Rh", "Rh", "Rh", "Rh", "Rh", "Rh", "Rh", "Rh", "La", "La", "Rh", "Rh", "Rh", "Rh", "Rh", "Rh", "La", "La", "Rh", "Rh", "La", "La", "Rh", "Rh", "Rh", "Rh", "La", "La", "Rh", "Rh", "Rh", "Rh", "Rh", "Rh", "Rh", "Rh", "Rh", "Rh", "Rh", "Rh", "La", "La", "Rh", "Rh"], "cartesian_positions_angstrom": [[-13.69, 3.902, -16.236], [-18.591, 0.79, -16.201], [-8.738, 1.052, -16.01], [-3.929, 3.85, -16.116], [-11.379, 1.278, -15.039], [-9.995, 3.994, -14.997], [-0.297, 3.682, -15.232], [-1.653, 0.968, -15.21], [-4.36, 1.078, -14.597], [-6.828, 2.417, -14.744], [-14.088, 1.227, -14.57], [-16.711, 4.802, -14.76], [-16.85, 1.999, -14.516], [-6.822, 5.117, -14.322], [-12.495, 2.607, -13.375], [-12.417, 5.221, -13.439], [-15.104, 3.201, -13.422], [-2.644, 2.287, -13.532], [-8.78, 1.402, -13.05], [-2.492, 4.622, -13.16], [-19.244, 0.89, -13.047], [-4.93, 5.086, -13.002], [-17.73, 3.626, -12.976], [-15.688, 0.322, -12.97], [-5.838, 3.015, -12.361], [-7.909, 4.188, -12.166], [-13.727, 3.236, -11.348], [-0.434, 3.77, -11.71], [-13.733, 0.481, -11.484], [-16.424, 2.176, -11.633], [-3.763, 1.238, -11.748], [-10.828, 4.373, -10.851], [-3.664, 3.648, -11.242], [-5.963, 1.565, -10.2], [-7.895, 5.604, -10.046], [-2.157, 1.315, -9.802], [-12.398, 1.704, -9.953], [-9.864, 1.639, -9.961], [-18.382, 2.013, -10.144], [-19.804, 5.515, -9.902], [-13.679, 4.763, -9.549], [-15.057, 1.81, -9.666], [-16.785, 4.8, -10.208], [-4.08, -0.104, -9.699], [-3.997, 4.122, -7.742], [-5.931, 2.731, -8.007], [-1.981, 2.801, -7.91], [-7.825, 4.252, -7.984], [-9.791, 2.864, -7.929], [-17.645, 2.776, -7.919], [-19.597, 4.231, -7.832], [-13.497, 2.41, -7.764], [-11.855, 4.2, -7.818], [-15.37, 4.015, -7.7], [-11.71, -0.012, -5.858], [-7.844, 0.006, -5.932], [-3.955, 0.034, -5.858], [-0.03, 0.039, -5.868], [-15.672, -0.026, -5.868], [-13.686, 1.257, -5.754], [-9.787, 1.437, -5.934], [-5.918, 1.423, -5.944], [-1.981, 1.424, -5.912], [-17.639, 1.39, -5.919], [-9.802, 2.772, -3.921], [-5.881, 2.772, -3.921], [-1.96, 2.772, -3.921], [-17.643, 2.772, -3.921], [-13.722, 2.772, -3.921], [-11.762, 4.158, -3.921], [-7.841, 4.158, -3.921], [-3.921, 4.158, -3.921], [0.0, 4.158, -3.921], [-15.682, 4.158, -3.921], [-7.841, 0.0, -1.96], [-3.921, 0.0, -1.96], [0.0, 0.0, -1.96], [-15.682, 0.0, -1.96], [-11.762, 0.0, -1.96], [-9.802, 1.386, -1.96], [-5.881, 1.386, -1.96], [-1.96, 1.386, -1.96], [-17.643, 1.386, -1.96], [-13.722, 1.386, -1.96], [-5.881, 2.772, 0.0], [-1.96, 2.772, 0.0], [-17.643, 2.772, 0.0], [-13.722, 2.772, 0.0], [-9.802, 2.772, 0.0], [-7.841, 4.158, 0.0], [-3.921, 4.158, 0.0], [0.0, 4.158, 0.0], [-15.682, 4.158, 0.0], [-11.762, 4.158, 0.0], [-3.921, 0.0, 1.96], [0.0, 0.0, 1.96], [-15.682, 0.0, 1.96], [-11.762, 0.0, 1.96], [-7.841, 0.0, 1.96], [-5.881, 1.386, 1.96], [-1.96, 1.386, 1.96], [-17.643, 1.386, 1.96], [-13.722, 1.386, 1.96], [-9.802, 1.386, 1.96], [-1.96, 2.772, 3.921], [-17.643, 2.772, 3.921], [-13.722, 2.772, 3.921], [-9.802, 2.772, 3.921], [-5.881, 2.772, 3.921], [-3.921, 4.158, 3.921], [0.0, 4.158, 3.921], [-15.682, 4.158, 3.921], [-11.762, 4.158, 3.921], [-7.841, 4.158, 3.921], [0.039, -0.067, 5.98], [-15.673, -0.124, 5.993], [-11.765, 0.04, 5.778], [-7.878, 0.016, 5.989], [-3.926, 0.092, 5.772], [-1.921, 1.374, 5.857], [-17.604, 1.341, 5.976], [-13.757, 1.315, 5.751], [-9.834, 1.444, 5.924], [-5.908, 1.439, 5.924], [-9.941, 2.89, 7.88], [-2.029, 2.787, 7.835], [-19.586, 4.05, 7.98], [-5.896, 2.945, 7.836], [-15.552, 3.942, 8.002], [-13.592, 2.599, 7.704], [-7.941, 4.193, 8.033], [-17.52, 2.532, 8.12], [-3.902, 4.332, 7.735], [-12.856, 0.754, 9.088], [-11.913, 4.311, 7.752], [-2.884, 0.787, 9.06], [-1.297, 4.978, 10.118], [-10.425, 1.868, 10.001], [-2.794, 2.927, 10.282], [-5.121, 2.07, 9.907], [-6.004, 5.716, 10.961], [-14.96, 5.03, 10.124], [-16.973, 0.941, 10.342], [-8.07, 4.751, 10.425], [-18.752, 3.246, 10.938], [-11.307, 4.0, 11.298], [-12.787, 1.194, 11.958], [-19.302, 0.591, 11.646], [-9.792, 0.216, 11.678], [-9.083, 3.038, 11.859], [-1.959, 1.442, 11.991], [-15.88, 2.996, 11.855], [-13.584, 4.048, 12.011], [-4.388, 4.087, 11.928], [-6.718, 2.397, 12.056], [-1.928, 4.536, 12.415], [-6.897, -0.09, 13.861], [-16.457, 0.151, 13.644], [-9.843, 1.621, 13.72], [-19.456, 4.567, 13.764], [-19.366, 1.635, 13.8], [-2.933, 2.836, 13.811], [-9.84, 4.397, 13.821], [-12.816, 3.371, 14.124], [-5.311, 2.919, 13.983], [-15.081, 2.82, 14.123], [-17.771, 3.002, 14.805], [-8.065, 2.762, 14.805], [-3.192, 0.122, 15.126], [-13.072, 0.489, 15.496], [-1.085, 2.941, 15.301], [-10.962, 2.944, 15.427], [-3.676, 2.907, 16.151], [-6.04, 1.533, 16.263], [-6.031, 4.224, 16.309], [-13.538, 3.213, 16.375], [-15.89, 4.395, 16.309], [-15.858, 1.637, 16.357], [-9.421, 0.219, 16.519], [-19.148, 0.255, 16.492], [-11.727, 1.7, 17.821], [-1.936, 1.556, 17.654], [-11.671, 4.406, 17.839], [-1.935, 4.294, 17.667], [-14.137, 0.147, 17.942], [-4.336, 0.122, 17.791], [-18.05, 3.002, 18.002], [-8.296, 2.966, 18.032], [-6.962, 0.152, 18.343], [-16.757, 0.204, 18.405], [-4.814, 2.865, 19.102], [-14.609, 2.954, 19.271], [-9.712, 0.252, 19.239], [-19.524, 0.173, 19.19], [-12.452, 0.286, 19.967], [-2.695, 0.144, 19.815], [-1.292, 2.87, 20.203], [-11.065, 3.046, 20.346], [-5.345, 0.07, 20.375], [-15.099, 0.22, 20.463], [-7.723, 4.359, 20.552], [-17.467, 4.387, 20.555], [-7.625, 1.558, 20.552], [-17.445, 1.622, 20.544], [-13.393, 4.424, 21.969], [-3.635, 4.228, 21.814], [-13.465, 1.746, 21.992], [-3.745, 1.589, 21.808], [-15.787, 3.117, 22.154], [-6.024, 3.03, 22.089], [-0.22, 0.032, 22.006], [-9.996, 0.263, 22.128], [-8.647, 2.937, 22.628], [-18.477, 2.952, 22.567]]}, "structure_relaxed_in_r2scan": {"lattice_angstrom": [[0.0, 5.545, 0.0], [-19.603, 0.0, 0.0], [-2.539, 1.907, 39.298]], "species": ["La", "Rh", "Rh", "La", "Rh", "La", "La", "Rh", "Rh", "Rh", "Rh", "Rh", "Rh", "Rh", "Si", "Ge", "Si", "Si", "La", "Rh", "La", "Si", "Si", "Ge", "Rh", "Ge", "Rh", "Ge", "Rh", "Rh", "Rh", "La", "Ge", "Ge", "Si", "Ge", "Si", "Ge", "Ge", "Si", "Si", "Ge", "La", "Si", "Ge", "Si", "Si", "Ge", "Si", "Si", "Ge", "Si", "Ge", "Ge", "Si", "Si", "Si", "Si", "Si", "Ge", "Ge", "Ge", "Ge", "Ge", "Si", "Si", "Si", "Si", "Si", "Ge", "Ge", "Ge", "Ge", "Ge", "Si", "Si", "Si", "Si", "Si", "Ge", "Ge", "Ge", "Ge", "Ge", "Si", "Si", "Si", "Si", "Si", "Ge", "Ge", "Ge", "Ge", "Ge", "Si", "Si", "Si", "Si", "Si", "Ge", "Ge", "Ge", "Ge", "Ge", "Si", "Si", "Si", "Si", "Si", "Ge", "Ge", "Ge", "Ge", "Ge", "Si", "Si", "Si", "Si", "Si", "Ge", "Ge", "Ge", "Ge", "Ge", "Si", "Si", "Ge", "Si", "Ge", "Si", "Ge", "Si", "Ge", "Ge", "Ge", "Ge", "Si", "Ge", "Rh", "Ge", "Si", "Si", "Ge", "Si", "La", "Si", "La", "Rh", "Rh", "Rh", "Si", "Ge", "Rh", "Ge", "Ge", "Rh", "La", "La", "Si", "Ge", "Si", "Si", "Ge", "Si", "Rh", "Rh", "Rh", "Rh", "La", "La", "Rh", "Rh", "Rh", "Rh", "Rh", "Rh", "Rh", "Rh", "La", "La", "Rh", "Rh", "Rh", "Rh", "Rh", "Rh", "La", "La", "Rh", "Rh", "La", "La", "Rh", "Rh", "Rh", "Rh", "La", "La", "Rh", "Rh", "Rh", "Rh", "Rh", "Rh", "Rh", "Rh", "Rh", "Rh", "Rh", "Rh", "La", "La", "Rh", "Rh"], "cartesian_positions_angstrom": [[-13.675, 4.249, -16.174], [-18.784, 0.765, -16.063], [-8.774, 1.128, -16.051], [-4.004, 3.997, -16.127], [-11.319, 1.466, -15.112], [-9.944, 4.156, -15.018], [-0.377, 3.667, -15.187], [-1.783, 1.024, -15.219], [-4.529, 1.173, -14.593], [-6.923, 2.521, -14.765], [-13.902, 1.727, -14.384], [-16.984, 4.839, -14.59], [-16.959, 1.963, -14.45], [-6.927, 5.237, -14.352], [-12.181, 2.99, -13.364], [-12.213, 5.514, -13.38], [-15.291, 3.35, -13.396], [-2.797, 2.356, -13.592], [-8.888, 1.485, -13.017], [-2.77, 4.704, -13.337], [-19.374, 0.746, -13.001], [-5.099, 5.208, -12.966], [-17.826, 3.484, -12.88], [-15.473, 0.37, -13.185], [-5.817, 3.081, -12.416], [-7.889, 4.241, -12.144], [-13.676, 3.05, -11.419], [-0.311, 3.56, -11.338], [-13.799, 0.297, -11.401], [-16.391, 2.075, -11.64], [-3.839, 1.273, -11.734], [-10.798, 4.347, -10.877], [-3.606, 3.682, -11.299], [-5.945, 1.632, -10.228], [-7.842, 5.618, -10.023], [-2.119, 1.383, -9.89], [-12.38, 1.544, -10.008], [-9.814, 1.607, -9.921], [-18.286, 1.929, -10.09], [-19.799, 5.497, -9.801], [-13.654, 4.508, -9.56], [-15.028, 1.708, -9.692], [-16.724, 4.738, -10.268], [-4.025, -0.11, -9.724], [-3.966, 4.13, -7.748], [-5.901, 2.734, -8.0], [-1.966, 2.772, -7.896], [-7.807, 4.241, -7.97], [-9.777, 2.843, -7.904], [-17.601, 2.785, -7.877], [-19.585, 4.204, -7.764], [-13.451, 2.262, -7.808], [-11.881, 4.093, -7.797], [-15.293, 3.929, -7.664], [-11.725, -0.047, -5.868], [-7.84, 0.005, -5.924], [-3.948, 0.027, -5.853], [-0.018, 0.052, -5.846], [-15.663, -0.048, -5.875], [-13.691, 1.239, -5.74], [-9.798, 1.42, -5.92], [-5.911, 1.416, -5.941], [-1.982, 1.416, -5.9], [-17.613, 1.382, -5.904], [-9.802, 2.772, -3.921], [-5.881, 2.772, -3.921], [-1.96, 2.772, -3.921], [-17.643, 2.772, -3.921], [-13.722, 2.772, -3.921], [-11.762, 4.158, -3.921], [-7.841, 4.158, -3.921], [-3.921, 4.158, -3.921], [0.0, 4.158, -3.921], [-15.682, 4.158, -3.921], [-7.841, 0.0, -1.96], [-3.921, 0.0, -1.96], [0.0, 0.0, -1.96], [-15.682, 0.0, -1.96], [-11.762, 0.0, -1.96], [-9.802, 1.386, -1.96], [-5.881, 1.386, -1.96], [-1.96, 1.386, -1.96], [-17.643, 1.386, -1.96], [-13.722, 1.386, -1.96], [-5.881, 2.772, 0.0], [-1.96, 2.772, 0.0], [-17.643, 2.772, 0.0], [-13.722, 2.772, 0.0], [-9.802, 2.772, 0.0], [-7.841, 4.158, 0.0], [-3.921, 4.158, 0.0], [0.0, 4.158, 0.0], [-15.682, 4.158, 0.0], [-11.762, 4.158, 0.0], [-3.921, 0.0, 1.96], [0.0, 0.0, 1.96], [-15.682, 0.0, 1.96], [-11.762, 0.0, 1.96], [-7.841, 0.0, 1.96], [-5.881, 1.386, 1.96], [-1.96, 1.386, 1.96], [-17.643, 1.386, 1.96], [-13.722, 1.386, 1.96], [-9.802, 1.386, 1.96], [-1.96, 2.772, 3.921], [-17.643, 2.772, 3.921], [-13.722, 2.772, 3.921], [-9.802, 2.772, 3.921], [-5.881, 2.772, 3.921], [-3.921, 4.158, 3.921], [0.0, 4.158, 3.921], [-15.682, 4.158, 3.921], [-11.762, 4.158, 3.921], [-7.841, 4.158, 3.921], [0.036, -0.068, 5.97], [-15.667, -0.119, 5.99], [-11.758, 0.033, 5.779], [-7.876, 0.019, 5.982], [-3.934, 0.111, 5.733], [-1.929, 1.372, 5.853], [-17.608, 1.34, 5.967], [-13.747, 1.319, 5.759], [-9.832, 1.442, 5.913], [-5.912, 1.458, 5.924], [-9.919, 2.862, 7.885], [-2.058, 2.79, 7.823], [-19.607, 4.019, 7.974], [-5.871, 2.98, 7.834], [-15.559, 3.938, 8.012], [-13.575, 2.597, 7.726], [-7.934, 4.208, 8.034], [-17.508, 2.501, 8.117], [-3.892, 4.38, 7.688], [-12.792, 0.728, 9.076], [-11.891, 4.297, 7.754], [-2.869, 0.726, 9.035], [-1.194, 5.034, 10.053], [-10.4, 1.757, 9.977], [-2.745, 2.855, 10.244], [-5.108, 2.104, 9.909], [-5.928, 5.71, 10.975], [-15.102, 4.88, 10.23], [-17.008, 0.924, 10.346], [-8.021, 4.769, 10.433], [-18.692, 3.308, 10.973], [-11.221, 3.949, 11.34], [-12.927, 1.11, 11.915], [-19.277, 0.609, 11.636], [-9.748, 0.208, 11.722], [-9.052, 3.035, 11.82], [-1.895, 1.524, 12.037], [-15.81, 2.965, 11.778], [-13.448, 3.976, 11.974], [-4.37, 4.022, 11.874], [-6.628, 2.46, 11.982], [-1.92, 4.562, 12.322], [-6.846, -0.021, 13.889], [-16.52, 0.18, 13.656], [-9.832, 1.652, 13.692], [-19.541, 4.561, 13.781], [-19.419, 1.64, 13.815], [-2.863, 2.909, 13.849], [-9.794, 4.355, 13.803], [-12.786, 3.282, 14.095], [-5.29, 2.952, 13.994], [-15.113, 2.903, 14.101], [-17.809, 2.993, 14.828], [-8.04, 2.765, 14.828], [-3.18, 0.17, 15.192], [-13.157, 0.443, 15.542], [-1.054, 2.905, 15.446], [-10.945, 2.937, 15.441], [-3.645, 2.918, 16.129], [-6.005, 1.532, 16.271], [-5.977, 4.224, 16.328], [-13.534, 3.192, 16.294], [-15.892, 4.418, 16.297], [-15.867, 1.666, 16.363], [-9.488, 0.21, 16.485], [-19.188, 0.224, 16.514], [-11.794, 1.719, 17.782], [-1.992, 1.542, 17.707], [-11.69, 4.421, 17.831], [-1.903, 4.275, 17.703], [-14.207, 0.185, 17.988], [-4.376, 0.102, 17.877], [-18.076, 2.989, 17.982], [-8.288, 2.968, 17.934], [-6.998, 0.14, 18.312], [-16.801, 0.182, 18.411], [-4.764, 2.793, 19.064], [-14.622, 2.992, 19.225], [-9.718, 0.318, 19.211], [-19.533, 0.168, 19.256], [-12.421, 0.346, 19.952], [-2.655, 0.092, 19.858], [-1.224, 2.822, 20.264], [-11.007, 3.046, 20.273], [-5.332, -0.132, 20.365], [-15.081, 0.199, 20.459], [-7.814, 4.375, 20.511], [-17.486, 4.418, 20.618], [-7.535, 1.577, 20.527], [-17.386, 1.671, 20.547], [-13.325, 4.487, 21.915], [-3.548, 4.168, 21.827], [-13.505, 1.845, 21.921], [-3.837, 1.521, 21.784], [-15.813, 3.265, 22.243], [-6.025, 3.178, 21.975], [-0.162, -0.025, 22.071], [-9.984, 0.253, 22.065], [-8.647, 2.902, 22.564], [-18.538, 2.878, 22.599]]}}], "notes_on_the_results": {"notes": ["at hole barriers under 0.13 eV the Fermi level is inside r²SCAN's own valence band, whose holes may hold the barrier up", "in all of its cells the two crystals have mixed, so the interface isn't abrupt: the barrier there is that of the mixed layer found, and not of the contact's own crystal and face, and the interface energy includes the heat of that reaction, as far as this thin cell and short search let it go", "the search could add or remove atoms at the chemical potentials given, as if from a reservoir, and the interface energy includes what that gained; had the two crystals been their only source, with pure elements left over, the same cells would give −0.95 J/m², or less if those elements reacted in turn", "in cell 1 the thin contact has sheared, changed its structure or lost its order, as most atoms in its middle have left its crystal's sites, and the interface energy includes what that gained"]}, "run_times": ["structure search with the learned potential PET-MAD, 2 runs (214 to 215 atoms): 778 to 1,117 s each on 16 vCPUs (AMD EPYC).", "r²SCAN relaxation in our DFT code, 2 runs (214 to 215 atoms): 363 to 566 s each on 60 vCPUs (AMD EPYC, Intel Xeon).", "r²SCAN single point in our DFT code (215 atoms): 715 s on 60 vCPUs (AMD EPYC).", "r²SCAN single point in our DFT code (214 atoms): 191 s on 60 vCPUs (AMD EPYC)."]}